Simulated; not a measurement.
{"formula": "AgIn3As2Te2", "space_group": "P-4m2", "property": "a calculation that gave no result", "of": {"calculation": "the Boltzmann equation for a metal", "settings": {"spin-orbit": true, "functional": "PBEsol"}}, "method": {"name": "An attempt at harmonic phonons and their coupling to the electrons by linear response in PBEsol, with spin–orbit coupling, and then at the Boltzmann equation", "program": "dft"}, "notes": ["The remaining notes are on the crystal's structure and ground state.", "r²SCAN+rVV10 puts Cu's and Ag's filled d levels too high, so such a compound's gap is typically 0.6 to 1.1 eV too narrow, and can close."], "structure": {"cell": {"a": 4.389, "c": 12.742}, "sites": [["Ag", "1a", 0, 0, 0], ["In", "1d", 0, 0, 0.5], ["In", "2f", 0.5, 0.5, 0.2669], ["As", "2g", 0, 0.5, 0.3833], ["Te", "2g", 0, 0.5, 0.8693]], "relaxed_in": "r²SCAN+rVV10", "starting_structure": "a calculated one, made by putting other elements into a structure from the Materials Project or the Crystallography Open Database and relaxing it with the learned potential PET-OMat"}, "ground_state": {"method": "r²SCAN+rVV10", "program": "dft", "energy_above_hull_meV_per_atom": 10, "magnetic_order": "none"}, "notes_on_the_results": {"notes": ["No value is given. The calculation couldn't be completed. There were 2 runs, in which the phonons' mesh, the k-points and the Fermi surface's mesh stood for supercells of the following widths. At 13, 38 and 101 Å, the run couldn't be completed. At 18, 35 and 105 Å, the same happened. For the linear response, the crystal was first relaxed again in PBEsol, where its volume is 0.5% smaller. The second relaxation and the linear response have no dispersion forces. The second relaxation has no spin–orbit coupling."]}, "run_times": {"this_calculation": ["PBEsol single point, 2 runs (8 atoms): 6 s (36 k-points) and 29 s (384 k-points) on 4 vCPUs.", "PBEsol relaxation (8 atoms, 144 k-points, 5 steps): 21 s on 4 vCPUs (AMD EPYC).", "PBEsol+SOC DFPT electron–phonon coupling with its ground state, Boltzmann resistivity and Eliashberg equations, stopped by an error, 2 runs (8 atoms): 84 min (243 k-points, 9-point q-mesh) and 2.3 h (128 k-points, 16-point q-mesh) on 60 vCPUs.", "Together these used 222 vCPU-hours."]}}